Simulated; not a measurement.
{"formula": "BaEu6H2Si3B6O26", "space_group": "P6mm", "property": "phonon spectrum", "method": {"name": "harmonic phonons by finite displacements in r²SCAN", "program": "Our DFT code for the forces and phonopy 4.13 for the dynamical matrices, with our own scripts for the force constants, their interpolation and the sums", "known_error": "In our tests of r²SCAN, 11 of 136 crystals with a measured structure had an imaginary mode, and in 7 crystals whose lowest mode was at 20i to 73i cm⁻¹, VASP's lay within 9 cm⁻¹ of it. Those tests had phonopy's usual interpolation, and not this one, which hasn't been tested against measurement. It's least sure for the softest sound waves, which it can make too stiff or too soft, above all in layers, chains or molecules."}, "notes": ["The force constants are from frozen waves at 4 distinct wavevectors, on a superlattice that is at least 9 Å across.", "The LO–TO splitting is from Born charges and ε∞ found by perturbation theory in our DFT code with PBEsol+U, on the crystal as relaxed in PBEsol+U, with a U of 8.8 eV on Eu, so the longitudinal modes and the highest frequency are less sure than the rest.", "The optical frequencies at Γ are without the shift of the longitudinal modes.", "The zone's boundary is listed only where a wave doubles the cell.", "A negative frequency is an imaginary one.", "The remaining notes are on the crystal's structure and ground state.", "r²SCAN puts Eu's filled 4f levels too high, which narrows the gap of a compound of divalent Eu or closes it, and its volume can be 5% too small. It also binds trivalent Eu too weakly, by about 0.6 eV for each Eu atom beyond its usual error, in our test against measurement.", "Beside the open 4f shell of trivalent Ce, Eu or Yb, the gap in r²SCAN usually opens at the 4f levels, and was 4 to 8 times too narrow in our tests on five oxides.", "r²SCAN can choose the wrong magnetic order, or give one to a crystal that really has none."], "caution": "Some of these results are doubtful; see the notes after them.", "values": {"has_imaginary_modes": true, "most_imaginary_frequency_cm-1": -48, "most_imaginary_at": "Γ", "highest_frequency_cm-1": 3654, "optical_frequencies_at_gamma_cm-1": [-48, 54, 72, 83, 83, 91, 91, 100, 100, 111, 111, 122, 130, 130, 140, 140, 145, 145, 147, 164, 164, 176, 176, 180, 184, 184, 213, 213, 221, 226, 226, 228, 231, 248, 248, 256, 264, 264, 269, 287, 287, 289, 289, 314, 314, 320, 328, 338, 338, 343, 343, 357, 358, 367, 367, 374, 391, 391, 394, 394, 394, 406, 422, 424, 428, 447, 447, 454, 460, 460, 477, 477, 507, 507, 526, 537, 537, 589, 601, 605, 605, 605, 624, 648, 648, 663, 663, 698, 704, 704, 730, 730, 736, 736, 737, 737, 767, 796, 796, 816, 821, 855, 855, 877, 877, 879, 879, 889, 889, 930, 933, 933, 934, 934, 964, 1004, 1006, 1012, 1012, 1049, 1049, 1076, 1082, 1082, 1107, 1107, 1131, 3648, 3648], "highest_longitudinal_frequency_at_gamma_cm-1": 3653, "frequencies_at_zone_boundary_cm-1": {"L": [33, 37, 71, 77, 78, 82, 82, 87, 97, 106, 109, 111, 118, 121, 125, 128, 128, 132, 137, 137, 140, 143, 155, 163, 167, 175, 181, 190, 194, 214, 216, 227, 232, 241, 244, 249, 252, 258, 266, 268, 273, 276, 280, 281, 287, 291, 294, 302, 304, 325, 328, 332, 346, 348, 349, 353, 355, 362, 364, 376, 379, 392, 400, 405, 408, 412, 422, 433, 437, 449, 459, 472, 482, 486, 488, 492, 493, 518, 546, 554, 559, 606, 618, 623, 623, 632, 648, 653, 662, 671, 689, 694, 700, 723, 726, 726, 726, 742, 747, 770, 781, 799, 800, 800, 838, 844, 861, 864, 866, 892, 904, 917, 918, 930, 933, 934, 954, 957, 982, 982, 989, 1034, 1048, 1050, 1064, 1097, 1104, 1160, 1180, 1208, 3652, 3653], "M": [35, 44, 49, 56, 60, 64, 71, 73, 80, 83, 89, 98, 106, 113, 115, 119, 122, 135, 139, 141, 145, 156, 157, 174, 176, 181, 181, 190, 192, 208, 222, 229, 232, 234, 235, 246, 252, 261, 265, 266, 269, 279, 279, 283, 292, 294, 296, 307, 320, 327, 332, 340, 341, 343, 357, 359, 364, 366, 371, 374, 389, 399, 402, 406, 415, 417, 420, 429, 448, 456, 457, 467, 478, 480, 489, 491, 492, 522, 543, 558, 561, 600, 607, 612, 619, 620, 662, 663, 665, 670, 685, 698, 706, 726, 726, 730, 737, 750, 764, 776, 792, 799, 815, 828, 853, 857, 866, 875, 883, 889, 908, 912, 914, 926, 931, 934, 950, 971, 990, 1008, 1011, 1038, 1049, 1051, 1073, 1083, 1088, 1109, 1111, 1128, 3648, 3648], "A": [37, 37, 52, 64, 78, 78, 84, 104, 108, 108, 110, 110, 116, 116, 120, 125, 125, 133, 133, 154, 154, 156, 156, 167, 172, 172, 178, 178, 188, 217, 217, 217, 219, 241, 241, 255, 255, 257, 263, 263, 267, 273, 273, 279, 279, 281, 304, 304, 319, 332, 332, 338, 351, 351, 353, 357, 360, 360, 368, 369, 386, 386, 391, 407, 407, 421, 428, 430, 430, 438, 460, 462, 462, 491, 491, 507, 507, 520, 544, 544, 581, 604, 614, 614, 618, 642, 650, 650, 654, 654, 697, 701, 701, 726, 726, 732, 732, 736, 736, 764, 781, 781, 807, 811, 844, 844, 873, 877, 877, 881, 881, 892, 932, 932, 936, 936, 954, 958, 985, 985, 990, 1029, 1046, 1046, 1067, 1103, 1103, 1156, 1156, 1243, 3651, 3654]}, "dispersion_cm-1": {"(ζ, 0, 0)": {"ζ = 0": [-48, 0, 0, 0, 54, 72, 83, 84, 91, 91, 100, 100, 111, 111, 122, 130, 130, 140, 143, 145, 147, "…", 1107, 1108, 1131, 3648, 3648], "ζ = 1/4*": [-31, 21, 34, 61, 63, 69, 76, 76, 87, 87, 87, 96, 103, 113, 125, "…", 1108, 1109, 1130, 3648, 3648], "ζ = 1/2": [35, 44, 49, 56, 60, 64, 71, 73, 80, 83, 89, 98, 106, 113, 115, "…", 1109, 1111, 1128, 3648, 3648]}, "(ζ, ζ, 0)": {"ζ = 0": [-48, 0, 0, 0, 54, 72, 83, 84, 91, 91, 100, 100, 111, 111, 122, 130, 130, 140, 143, 145, 147, "…", 1107, 1108, 1131, 3648, 3648], "ζ = 1/3*": [13, 39, 39, 57, 58, 58, 77, 80, 80, 85, 96, 96, 110, 114, 114, 120, 133, 133, 133, 142, 145, "…", 1072, 1087, 1087, 1110, 1110, 1128, 3648, 3648], "ζ = 1/2": [35, 44, 49, 56, 60, 64, 71, 73, 80, 83, 89, 98, 106, 113, 115, "…", 1109, 1111, 1128, 3648, 3648]}, "(0, 0, ζ)": {"ζ = 0": [-48, 0, 0, 0, 54, 74, 83, 83, 91, 91, 100, 100, 111, 111, 122, 130, 130, 140, 140, 145, 145, 147, 163, 164, "…", 1082, 1082, 1107, 1107, 1239, 3648, 3653], "ζ = 1/4*": [-10, 26, 26, 60, 77, 81, 81, 99, 99, 103, 108, 108, 112, 112, 113, 125, 125, 132, 139, 139, 153, 153, 167, "…", 1094, 1094, 1137, 1137, 1240, 3649, 3654], "ζ = 1/2": [37, 37, 52, 64, 78, 78, 84, 104, 108, 108, 110, 110, 116, 116, 120, 125, 125, 133, 133, 154, 154, 156, 156, "…", 1103, 1103, 1156, 1156, 1243, 3651, 3654]}}, "density_of_states": {"bin_width_cm-1": 200, "percent_of_modes": [21, 26, 14, 16, 14, 7, 0, 0, 0, 0, 0, 0, 0, 0, 0, 0, 0, 0, 2], "percent_imaginary": 0.3}, "mean_frequency_cm-1": null, "zero_point_energy_meV_per_atom": null, "vibrational_entropy_J_per_K_mol_atoms": null, "isochoric_heat_capacity_J_per_K_mol_atoms": null}, "structure": {"cell": {"a": 10.789, "c": 4.747}, "sites": [["Ba", "1a", 0, 0, 0.0089], ["Eu", "6e", 0.2156, 0.7844, 0.0136], ["H", "2b", "1/3", "2/3", 0.4401], ["Si", "3c", 0.5, 0, 0.5693], ["B", "6d", 0.2501, 0, 0.4991], ["O", "2b", "1/3", "2/3", 0.2354], ["O", "6d", 0.2614, 0, 0.7959], ["O", "6d", 0.3797, 0, 0.3523], ["O", "6e", 0.1262, 0.8738, 0.378], ["O", "6e", 0.4281, 0.5719, 0.7596]], "relaxed_in": "r²SCAN", "starting_structure": "a measured one from the Crystallography Open Database"}, "ground_state": {"method": "r²SCAN", "program": "our DFT code", "energy_above_hull_meV_per_atom": 0, "magnetic_order": "ferromagnetic", "kind_of_order_is_decided_in_this_method": false}, "notes_on_the_results": {"notes": ["For the interpolation, each force constant, apart from the dipoles' part, which is summed by Ewald's method, is shared among its pair's periodic images, with weights that fall as the seventh power of their distance, and the shares are then adjusted to meet Born and Huang's conditions of rotational invariance and zero stress. That leaves the modes at the superlattice's own wavevectors as they were calculated.", "There are imaginary modes at 1 of the 4 wavevectors that were calculated. The lowest calculated mode is 48i cm⁻¹ at Γ. It has 64% of its kinetic energy on O and 31% on Eu. O moves furthest. So the crystal would distort at 0 K, unless zero-point motion prevents it. Heat can make such a structure stable, which harmonic phonons can't show.", "The sums over the modes don't count as values, since they need every mode to be real. With every imaginary mode, which is 0.3% of all, taken as a real one of the same size, the sums over the zone give a mean frequency of 539 cm⁻¹, a zero-point energy of 100.3 meV per atom, and at 298 K an entropy of 16.0 and a heat capacity of 15.8 J/(K·mol of atoms). The lowest gap in the spectrum runs from 526 to 537 cm⁻¹.", "The forces are those of its calculated ferromagnetic order at 0 K.", "The dispersion's lines are in the reciprocal axes of the conventional cell, and run from Γ up to the wave that doubles the primitive cell. A point with * is interpolated, which is least sure for the lowest branches, and can make a real mode imaginary, or an imaginary one real. At ζ = 0 the longitudinal modes have their shift for that direction. On a superlattice under 10 Å across, a low mode with * can be off by half or more, as one was in our test of HfVGe. Only the lowest and the highest modes are listed, and … stands for the rest.", "The remaining notes are on the crystal's structure and ground state.", "Its Eu has a moment of about 6 μB, which marks it as trivalent, or nearly so. The real trivalent ion has no moment in its ground state, since its orbital moment, which is left out here, cancels its spin. r²SCAN also puts its one empty majority-spin 4f level at or just above the Fermi level, which closes any real gap or makes it far too narrow.", "The magnetic order is undecided, since the lowest states are too close to rank with confidence.", "The gap depends on the order: in r²SCAN and on the same k-points, another state, with opposed spins and no net moment, has a gap that is 0.07 eV wider."]}, "run_times": {"this_property": ["Our DFT code, r²SCAN single point, 128 runs (spin-polarised): from 42 s (44 atoms, 160 k-points) to 21 min (88 atoms, 80 k-points) on 16 vCPUs, summing to 18 h.", "Our DFT code, PBEsol+U single point, 2 runs (44 atoms, 45 k-points, spin-polarised): 1.7 min each on 4 vCPUs (Intel Xeon).", "Our DFT code, PBEsol+U single point (44 atoms, 128 k-points, spin-polarised): 97 s on 16 vCPUs (Intel Xeon).", "Our DFT code, PBEsol+U search for the lowest filling of the orbitals (44 atoms, 12 k-points, spin-polarised, light settings): 12 min on 4 vCPUs (Intel Xeon).", "Our DFT code, PBEsol+U relaxation (44 atoms, 45 k-points, spin-polarised, 8 steps): 1.9 min on 16 vCPUs (Intel Xeon).", "Our DFT code, PBEsol+U single point with band energies, 2 runs (44 atoms, 128 k-points, spin-polarised): 72 s (bands at 26 k-points) and 1.8 min (bands at 36 k-points) on 16 vCPUs (Intel Xeon).", "Our DFT code, PBEsol+U DFPT permittivity and Born charges with their ground state (44 atoms, 54 k-points, 96-point k-mesh for the field's response in a reduced basis, spin-polarised): 15 min on 16 vCPUs (Intel Xeon).", "phonopy, phonon spectrum and thermal properties from given force constants (44 atoms): 20 s on 4 vCPUs (Intel Xeon).", "phonopy, phonon spectrum and thermal properties from given force constants (44 atoms): 2.1 min on 1 vCPU (Intel Xeon).", "phonopy, phonon density of states from given force constants (44 atoms): 25 s on 1 vCPU (Intel Xeon).", "phonopy, phonon dispersion from given force constants (44 atoms): 4 s on 1 vCPU (Intel Xeon).", "Together these used 297 vCPU-hours."]}}